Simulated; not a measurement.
{"formula": "Sc4FeAu", "space_group": "C2/c", "property": "altermagnetism and spin splitting", "method": {"name": "r²SCAN", "program": "dft", "known_error": "Its classing of a given order agreed with a second analysis for all 137 antiferromagnets in our tests, so it is as sure as the calculated order and structure."}, "notes": ["The values leave out spin–orbit coupling.", "The remaining notes are on the crystal's structure and ground state.", "r²SCAN puts the magnetic metals Cr, Fe and Co too low in energy beside many of their compounds, so one that has been made can seem unstable, most of all where that element is among its competing phases.", "r²SCAN can give a metal moments that are too large, or that the real one lacks, and can choose the wrong order."], "values": {"is_altermagnet": false, "largest_spin_moment_within_a_sphere_μB": 1.76}, "structure": {"cell": {"a": 7.91, "b": 11.727, "c": 5.539, "beta": 106.05}, "sites": [["Sc", "8f", 0.1048, 0.1731, 0.0431], ["Sc", "8f", 0.2099, 0.4232, 0.3989], ["Fe", "4e", 0, 0.0012, 0.25], ["Au", "4e", 0, 0.63, 0.25]], "relaxed_in": "r²SCAN", "starting_structure": "a calculated one from the Alexandria database"}, "ground_state": {"method": "r²SCAN", "program": "dft", "energy_above_hull_meV_per_atom": 101, "magnetic_order": "antiferromagnetic"}, "notes_on_the_results": {"notes": ["In the calculated order, spins are parallel out to 5.54 Å, and opposed in all of the Fe–Fe pairs at 7.07 Å and in all at 7.16 Å. The real crystal's pattern can be another.", "It isn't an altermagnet, since a translation takes one spin's atoms to the other's, which makes the two spins' bands the same at every k-point. None of the orders that were searched is one."]}}